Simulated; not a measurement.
{"formula": "La6SbAs3Te2", "space_group": "C2/m", "property": "Mössbauer parameters", "of": {"nucleus": "121Sb"}, "method": {"name": "r²SCAN+rVV10", "program": "dft", "known_error": "In our tests its isomer shifts missed 16 measured ones by 0.5 mm/s on average, and its quadrupole couplings missed 83 measured ones of various elements, three of them Sb's, by 10% in the median."}, "notes": ["The parameters are for atoms at rest. Velocities are for the γ ray of 37.13 keV. The coupling is eQVzz, for the ground level's tabulated quadrupole moment Q of −543 mb (Stone, IAEA, INDC(NDS)-0833, 2021).", "The isomer shift is against InSb, from the density at the nucleus by a straight line that is fitted to the measured shifts of 16 sites. In our tests that line put InSb itself at +0.47 mm/s, and not at zero. How well it ranks similar crystals hasn't been tested.", "Spin–orbit coupling is left out, which can move the gradients at and beside Sb and Te. In our tests it moved some heavy elements' by next to nothing, and Bi's in Bi₂Se₃ by over half."], "values": {"sites": {"Sb": {"isomer_shift_mm_per_s": 1.09, "quadrupole_coupling_mm_per_s": -0.69, "Vzz_1e21_V_per_m2": 1.57, "asymmetry": 0.05, "Vzz_axis": "at 32° to its shortest bond (to La)"}}}, "structure": {"cell": {"a": 19.57, "b": 4.449, "c": 8.996, "beta": 104.19}, "sites": [["La", "4i", 0.1604, 0, 0.5976], ["La", "4i", 0.1699, 0, 0.0691], ["La", "4i", 0.4953, 0, 0.2572], ["Sb", "2a", 0, 0, 0], ["As", "2c", 0, 0, 0.5], ["As", "4i", 0.3325, 0, 0.167], ["Te", "4i", 0.3323, 0, 0.6646]], "relaxed_in": "r²SCAN+rVV10", "starting_structure": "a calculated one from the Alexandria database"}, "ground_state": {"method": "r²SCAN+rVV10", "program": "dft", "energy_above_hull_meV_per_atom": 4, "magnetic_order": "none"}, "notes_on_the_results": {"notes": ["By Löwdin's projections, Sb's valence shell holds 1.53 s and 3.90 p electrons, of which the p orbital along the axis of Vzz holds 1.30 electrons, and the two across it 1.30 each on average. These counts move charge from anions to cations, so they compare only between sites with like neighbours, and to about 0.03 electron. In our tests an imbalance of under 0.2 electron followed the gradient poorly. In a few test crystals an s electron was worth about −19 mm/s of shift, and a p electron +1."]}, "run_times": {"this_property": ["r²SCAN+rVV10 single point with electric field gradients, 2 runs (12 atoms): 30 s (270 k-points) and 47 s (525 k-points) on 16 vCPUs.", "r²SCAN+rVV10 single point (12 atoms, 270 k-points): 38 s on 16 vCPUs (AMD EPYC).", "Together these used 31 vCPU-minutes."]}}